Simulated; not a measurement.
{"formula": "MnSb2F12", "space_group": "P-1", "property": "one free layer's structure and bands, and the energy to peel it off the crystal", "method": {"name": "r²SCAN+U+rVV10 (U = 1.7 eV on Mn), with HSE06 for the gap that is marked so", "program": "dft", "known_error": "Layers with moments or a Hubbard U are all but untested against measurement, and in our tests of r²SCAN+rVV10 on others its exfoliation energies lay within the wide scatter of measurements for three crystals and 35% under the one measurement for a fourth, the gaps of 11 monolayers were on average a fifth narrower than tunnelling spectra give on a substrate (which itself narrows them), and the ionisation energies of three dichalcogenides were within 0.15 eV of the usual values on a substrate, so that with the narrow gaps their affinities came out 0.4 to 0.6 eV too large, while wide-gap BN's ionisation energy was 1.5 eV too small. Those tests were all without HSE06."}, "notes": ["The gap is called direct or indirect in the zone of the layer's magnetic cell.", "The layer's gap and levels depend on the Hubbard U, and on the program: in our tests on three such layers, two programs' gaps differed by 0.03 to 0.5 eV.", "The layer's other figures leave out spin–orbit coupling.", "The free layer keeps the order of spins that it has within the crystal, and no other was tried.", "The shortest contact between the crystal's layers is F–F.", "The layer was relaxed with about 14 Å of vacuum between its images, keeping its symmetry, and wasn't tested for distortions or unstable vibrations. Its cell is converged to about 0.3% by its stress, with any steps made between relaxations in fixed cells.", "The space group and the ground state are the bulk crystal's, as are the sizes of the errors in the later notes, though their warnings about the method hold for the layer too.", "The remaining notes are on the crystal's structure and ground state.", "In our tests on five chlorides and bromides, the gap in r²SCAN with a U was up to 1.5 eV too narrow. We have tested no fluoride, whose gap may be several eV too narrow.", "r²SCAN+U+rVV10 can choose the wrong magnetic order, or give one to a crystal that really has none."], "caution": "Some of these results are doubtful; see the notes after them.", "values": {"exfoliation_energy_meV_per_Å2": 17.7, "exfoliation_energy_meV_per_atom": 29, "layer_band_gap_eV": 3.77, "layer_gap_is_direct": true, "layer_valence_top_at": "Γ", "layer_conduction_bottom_at": "Γ", "layer_band_gap_hse06_eV": 4.88, "layer_band_gap_with_spin_orbit_eV": 3.77, "layer_ionisation_energy_eV": 9.26, "layer_electron_affinity_eV": 5.5, "layer_magnetic_order": "antiferromagnetic", "layer_thickness_between_outermost_nuclei_Å": 7.42, "layer_strain_when_freed_percent": {"least": -0.2, "greatest": 0.0}, "layer_spacing_in_the_crystal_Å": 8.15, "shortest_contact_between_layers_Å": 2.81}, "structure": {"free_layer": {"layer_group_in_its_standard_setting": "p-1", "cell": {"a": 4.978, "b": 9.802, "gamma": 90.03}, "columns": ["element", "x", "y", "height_Å", "moment_within_its_sphere_μB"], "atoms": [["Mn", 0.0, 0.0, 0.0, 4.28], ["Mn", 0.5, 0.5, 0.0, -4.28], ["Sb", 0.0123, 0.6872, -2.215, 0.0], ["Sb", 0.5122, 0.1872, -2.215, 0.0], ["Sb", 0.4878, 0.8128, 2.215, 0.0], ["Sb", 0.9878, 0.3128, 2.215, 0.0], ["F", 0.3352, 0.2518, -3.709, 0.0], ["F", 0.8352, 0.7518, -3.709, 0.0], ["F", 0.1651, 0.5365, -3.045, 0.0], ["F", 0.6651, 0.0365, -3.045, 0.0], ["F", 0.3152, 0.798, -2.373, 0.0], ["F", 0.8153, 0.298, -2.373, 0.0], ["F", 0.2, 0.082, -1.687, 0.02], ["F", 0.7, 0.582, -1.687, -0.02], ["F", 0.3597, 0.3295, -1.094, -0.02], ["F", 0.8597, 0.8295, -1.094, 0.02], ["F", 0.1604, 0.617, -0.536, -0.02], ["F", 0.6604, 0.117, -0.536, 0.02], ["F", 0.3396, 0.883, 0.536, 0.02], ["F", 0.8396, 0.383, 0.536, -0.02], ["F", 0.1403, 0.1705, 1.094, 0.02], ["F", 0.6403, 0.6705, 1.094, -0.02], ["F", 0.3, 0.418, 1.687, -0.02], ["F", 0.8, 0.918, 1.687, 0.02], ["F", 0.1847, 0.702, 2.373, 0.0], ["F", 0.6847, 0.202, 2.373, 0.0], ["F", 0.3349, 0.9635, 3.045, 0.0], ["F", 0.8349, 0.4635, 3.045, 0.0], ["F", 0.1648, 0.2482, 3.709, 0.0], ["F", 0.6648, 0.7482, 3.709, 0.0]], "relaxed_in": "r²SCAN+U+rVV10 (U = 1.7 eV on Mn)"}, "bulk_crystal": {"cell": {"a": 4.988, "b": 5.497, "c": 8.547, "alpha": 74.42, "beta": 89.86, "gamma": 63.13}, "sites": [["Mn", "1a", 0, 0, 0], ["Sb", "2i", 0.2569, 0.5153, 0.7292], ["F", "2i", 0.0337, 0.2583, 0.4536], ["F", "2i", -0.0037, 0.7292, 0.8657], ["F", "2i", 0.0652, 0.2728, 0.7939], ["F", "2i", 0.4473, 0.7431, 0.7125], ["F", "2i", 0.4737, 0.7334, 0.0646], ["F", "2i", 0.4651, 0.7369, 0.3706]], "relaxed_in": "r²SCAN+U+rVV10 (U = 1.7 eV on Mn)", "starting_structure": "a measured one from the Crystallography Open Database"}}, "ground_state": {"method": "r²SCAN+U+rVV10", "program": "dft", "energy_above_hull_meV_per_atom": 0, "magnetic_order": "antiferromagnetic"}, "notes_on_the_results": {"notes": ["Where the edges lie is less sure than the gap, since other valleys may come close.", "In HSE06, by the DFT code, at the same positions and without spin–orbit coupling, the layer's gap is 4.88 eV. The crystal's gap in HSE06 is 4.64 eV.", "In the DFT code's r²SCAN+U+rVV10, the layer's gap is 3.77 eV with spin–orbit coupling and 3.77 eV without. The run with it was started with the spins along the layer's normal.", "The cell given is the layer's magnetic one, with 2 times the area of its chemical cell."]}, "run_times": {"this_property": ["r²SCAN+U+rVV10 single point, 10 runs (30 atoms, spin-polarised): from 24 s (8 k-points, cell with vacuum) to 67 s (15 k-points, cell with vacuum) on 16 vCPUs, summing to 5.9 min.", "r²SCAN+U+rVV10 relaxation in a fixed cell, 5 runs (30 atoms, 15 k-points, spin-polarised, cell with vacuum): from 84 s (4 steps) to 2.4 min (6 steps) on 16 vCPUs (AMD EPYC), summing to 9.5 min.", "r²SCAN+U+rVV10 single point with band energies, 4 runs (30 atoms, 15 k-points, spin-polarised, cell with vacuum): from 31 s (bands at 16 k-points) to 3.4 min (bands at 62 k-points) on 16 vCPUs, summing to 6.4 min.", "HSE06 single point with band energies (30 atoms, 6 k-points, bands at 3 k-points, spin-polarised, cell with vacuum): 5.2 min on 32 vCPUs (AMD EPYC).", "HSE06 single point with band energies (30 atoms, 18 k-points, bands at 4 k-points, spin-polarised): 7.6 min on 16 vCPUs (Intel Xeon).", "r²SCAN+U+rVV10+SOC single point with band energies (30 atoms, 8 k-points, bands at 11 k-points, cell with vacuum): 10 min on 16 vCPUs (Intel Xeon).", "Together these used 13 vCPU-hours."]}}